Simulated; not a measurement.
{"formula": "NiRuIr2", "space_group": "Pmmm", "property": "Mössbauer parameters", "of": {"nucleus": "99Ru"}, "method": {"name": "r²SCAN", "program": "dft", "known_error": "In our tests its isomer shifts missed 11 measured ones by 0.06 mm/s on average, of a range of 1.9."}, "notes": ["The parameters are for atoms at rest. Velocities are for the γ ray of 89.4 keV. The coupling is eQVzz, for the excited level's tabulated quadrupole moment Q of +231 mb (Stone, IAEA, INDC(NDS)-0833, 2021).", "The hyperfine field rests on the calculated magnetic order, leaves out its orbital and dipolar parts, which can be as large, and isn't given as a value. In our tests on two oxides, with parallel spins, it was 0.9 and 2.9 times the measured one.", "The isomer shift is against Ru metal, from the density at the nucleus by a straight line that is fitted to the measured shifts of 11 sites. Four of those are complex ions, which we calculated in salts of our own choice. We haven't compared this nucleus's calculated couplings with measured ones.", "Spin–orbit coupling is left out, which can move the gradients at and beside Ir. In our tests it moved some heavy elements' by next to nothing, and Bi's in Bi₂Se₃ by over half.", "The gradients are those of the magnetic state, whose order, uneven filling of the orbitals or slight distortion can give a site a gradient or an asymmetry that the structure's symmetry forbids."], "caution": "The crystal's structure or ground state is in some doubt; see the notes after the results.", "structure": {"cell": {"a": 2.685, "b": 3.714, "c": 5.289}, "sites": [["Ni", "1a", 0, 0, 0], ["Ru", "1c", 0, 0, 0.5], ["Ir", "2t", 0.5, 0.5, 0.2443]], "relaxed_in": "r²SCAN", "starting_structure": "a calculated one from the Alexandria database"}, "values": {"sites": {"Ru": {"isomer_shift_mm_per_s": -0.09, "quadrupole_coupling_mm_per_s": -0.04, "Vzz_1e21_V_per_m2": -0.53, "asymmetry": 0.21, "Vzz_axis": "along c (towards a neighbouring Ni)", "contact_hyperfine_field_T": null}}}, "ground_state": {"method": "r²SCAN", "program": "dft", "energy_above_hull_meV_per_atom": 33, "magnetic_order": "antiferromagnetic", "kind_of_order_is_decided_in_this_method": false}, "notes_on_the_results": {"notes": ["At Ru the calculation gives a contact hyperfine field of zero.", "By Löwdin's projections, Ru's d orbitals hold 7.20 electrons, and dxy + dx²−y² − (dxz + dyz)/2 − dz² is −0.08, with z along the axis of Vzz. These counts move charge from anions to cations, so they compare only between sites with like neighbours, and to about 0.03 electron. A positive imbalance makes Vzz more positive, but uneven p orbitals, which aren't counted, often outweigh it.", "The remaining notes are on the crystal's structure and ground state.", "The magnetic order is undecided, since the lowest states are too close to rank with confidence. DFT often gives a metal weak moments that the real one lacks, so this one's may not be real.", "The moments vanish in a run with spin–orbit coupling, so the magnetic order that is given may exist only without it."]}, "run_times": {"this_property": ["r²SCAN single point with electric field gradients, 2 runs (8 atoms, spin-polarised): 45 s (1,728 k-points) and 79 s (3,630 k-points) on 16 vCPUs (AMD EPYC).", "r²SCAN single point (8 atoms, 2,106 k-points, spin-polarised): 67 s on 16 vCPUs (AMD EPYC).", "Together these used 51 vCPU-minutes."]}}